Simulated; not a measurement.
{"formula": "TiAu", "space_group": "P4/nmm", "property": "electric field gradients and quadrupole couplings", "method": {"name": "r²SCAN", "program": "dft", "known_error": "These runs use's own PAW data, which differ from the ground state's."}, "notes": ["The gradients are for atoms at rest. Vzz is the tensor's principal value of largest size. A coupling is the size of eQVzz/h, for the isotope's tabulated quadrupole moment Q (Stone, IAEA, INDC(NDS)-0833, 2021).", "Spin–orbit coupling is left out, which can move the gradients at and beside Au. In our tests it moved some heavy elements' by next to nothing, and Bi's in Bi₂Se₃ by over half.", "The remaining notes are on the crystal's structure and ground state.", "A real form can lie above another if it is made at high pressure or temperature. DFT can also misrank two forms, as r²SCAN puts rutile above anatase, and hcp Co above bcc."], "caution": "Some of these results are doubtful; see the notes after them.", "values": {"sites": {"Ti": {"Vzz_1e21_V_per_m2": 2.06, "asymmetry": 0.0, "isotope": "49Ti", "quadrupole_coupling_size_MHz": 12.3, "highest_NQR_line_MHz": 2.64}, "Au": {"Vzz_1e21_V_per_m2": -19.9, "asymmetry": 0.0, "Vzz_axis": "along c (towards a neighbouring Ti)", "isotope": "197Au", "quadrupole_coupling_size_MHz": 263, "highest_NQR_line_MHz": 131}}}, "structure": {"origin_choice": 2, "cell": {"a": 3.326, "c": 6.085}, "sites": [["Ti", "2c", 0.25, 0.25, 0.136], ["Au", "2c", 0.25, 0.25, 0.6395]], "relaxed_in": "r²SCAN", "starting_structure": "a calculated one from the Materials Project"}, "ground_state": {"method": "r²SCAN", "program": "dft", "energy_above_hull_meV_per_atom": 6, "magnetic_order": "none"}, "notes_on_the_results": {"notes": ["By Löwdin's projections in the DFT code, Au's d orbitals hold 9.59 electrons, and dxy + dx²−y² − (dxz + dyz)/2 − dz² is +0.02, with z along the axis of Vzz. These counts move charge from anions to cations, so they compare only between sites with like neighbours, and to about 0.03 electron. A positive imbalance makes Vzz more positive, but uneven p orbitals, which aren't counted, often outweigh it.", "The gradient at Au is less sure than the known error says. Those of linear gold(I) were 11 to 38% too small, and those of square-planar gold(III) up to 1.9 mm/s off, most of all where the measured one is near zero.", "At Ti, a coarser mesh of k-points may change the gradient by up to a quarter, or by 0.04 × 10²¹ V/m² where it is small.", "The remaining notes are on the crystal's structure and ground state.", "The crystal lies 6 meV per atom above another structure of this formula, one from the Materials Project in space group Pmma."]}, "run_times": {"this_property": ["r²SCAN single point with electric field gradients (4 atoms, 14,976 k-points): 74 s on 4 vCPUs (Intel Xeon).", "r²SCAN single point with electric field gradients on a coarser k-mesh as a check (4 atoms, 5,832 k-points): 46 s on 4 vCPUs (Intel Xeon).", "r²SCAN single point (4 atoms, 3,150 k-points): 32 s on 4 vCPUs (AMD EPYC).", "Together these used 10 vCPU-minutes."]}}